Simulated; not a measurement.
{"material": "amorphous SiO₂/largely crystalline HfO₂ with an oxide layer of Sr", "family": "dipole layers between amorphous silica and largely crystalline hafnia", "design": {"dopant": "Sr", "codopant": null, "share": 50}, "added_cations_1e14_per_cm2": {"Sr": 7.26}, "method": "Learned potentials made this structure. NEP89 quenched the two films, and PET-MAD relaxed them, and then, with every mass set to 25 u, melted the middle of the stack at 5000 K, held it at 3200 K for 4.5 ps, cooled it to 1400 K in 9 ps and then to 100 K, and relaxed it. r²SCAN at 500 eV (PAW, Γ point, dipole correction) then relaxed it for up to 12 steps, towards 0.12 eV/Å. Atoms tagged 0 stayed where the potentials put them, and those tagged 2 moved as one body. The undoped stacks' and crystalline oxides' values were calculated beforehand in the DFT code, with the same PAW files. A threshold shift is the vacuum step of a blank, which is the same stack with a layer of HfO₂, less this stack's.", "check_against_measurements": "This method missed its check: for six elements, differences between mean shifts were 0.32 V off, where 0.25 was allowed and predicting no change gives 0.44. That supports a large change's direction, and not its size. The other quantities are unchecked. Measured with Sr alone, in other stacks: the most negative of five caps of unknown dose (Kirsch et al., Applied Physics Letters, 2008), whose shifts were 0.25 to 0.6 V in size (Sivasubramani et al., VLSI Symposium 2007).", "limits": "There is no silicon channel, gate metal or fixed charge, and the layer was put at the interface by hand. The potentials have no explicit long-range electrostatics. PET-MAD's energies favour large dipoles more than r²SCAN's do, so it probably exaggerates differences between layers. The slab's free faces can set its gap. The melt's height is fixed by an assumed volume for each oxide, which the added thickness mostly repeats.", "note": "This is one small glass. Its step scatters from glass to glass by 0.6 to 1.2 V, depending on the layer, so only the mean of many is a prediction. A state's shares are as the DFT code divides it among the atoms, and another division would give other shares.", "zero_of_the_shifts": "The blank only adds HfO₂ to HfO₂, which should shift nothing, yet its vacuum step lies 0.26 ± 0.05 V from that of the stack with no layer, for an unknown cause. So the zero of these shifts is unsure by about that much, and those from the blank were mostly more negative than the measured ones.", "threshold_shift_of_all_cells_V": {"mean": -1.185, "standard_error": 0.085, "cells": 127, "mean_from_the_stack_with_no_layer": -0.909}, "r2SCAN": {"vacuum_step_hafnia_less_silica_eV": -0.343, "slab_gap_eV": 4.023, "highest_filled_state_shares": {"Si": 0.0, "O": 0.94, "Hf": 0.05, "Sr": 0.0}, "lowest_empty_state_shares": {"Si": 0.0, "O": 0.41, "Hf": 0.58, "Sr": 0.0}, "threshold_shift_V": -1.498, "largest_force_left_eV_per_angstrom": 0.049, "dopants": {"Sr": {"effective_coordination_number": 5.09, "oxygen_bond_angstrom": 2.535, "share_of_its_oxygens_on_Si": 0.62, "share_of_its_oxygens_on_Hf": 0.48}}, "Si_O_Si_bridges": 42, "oxygens_on_one_Si": 12, "O_O_bonds": 0}, "structure_from_the_learned_potentials": {"cell_angstrom": [10.5, 10.5, 29.0], "elements": "Si O O O O Si Si O O O Si O Si O O Si Si O Si Si O O O O O O O Si O O Si O O O O O O O Si O Si Si O O Si O Si O O O O Si O O O O Si O O O Si O O Si O O Si O O Si Si Si O O O O Hf O O Hf Hf O O O O O Hf O O O O O Hf O O O Hf O O O O O O Hf O O Hf Hf Hf O O O O O Hf O O Hf Hf Hf O O Hf O O Hf O O O O Hf Hf O O Hf O Hf O Hf Hf O Hf Hf O Sr Sr O Sr O O Sr Sr O O O O O Sr Sr Sr", "tags": "1111101001001000110101010100110100111100100110101001001000011110010110111121112112111211121211222122111121221212211111122222212121221122221222221111111111111111", "positions_angstrom": [[7.841, 3.701, 12.185], [7.39, 9.375, 12.131], [2.207, 8.398, 11.19], [5.549, 1.204, 14.501], [9.159, 4.481, 12.95], [1.683, 9.349, 5.838], [9.185, 6.809, 9.486], [3.358, 4.165, 8.434], [4.925, 0.256, 5.596], [8.478, 8.056, 10.197], [9.61, 0.079, 6.022], [5.833, 0.377, 8.062], [1.937, 4.886, 16.392], [0.012, 7.313, 8.714], [5.95, 8.423, 5.266], [5.747, 9.278, 8.332], [7.561, 2.092, 9.808], [1.948, 3.666, 15.376], [7.364, 8.308, 6.11], [4.774, 2.114, 10.937], [2.105, 6.207, 7.681], [0.685, 6.038, 12.561], [8.967, 1.576, 5.844], [7.469, 2.384, 13.026], [4.511, 8.769, 7.387], [5.786, 9.065, 9.915], [7.072, 8.589, 7.694], [4.584, 9.181, 5.793], [7.616, 0.527, 10.239], [1.719, 0.456, 12.164], [1.116, 0.447, 8.143], [2.996, 6.123, 16.316], [8.209, 4.13, 6.534], [3.106, 8.949, 5.115], [8.166, 1.387, 15.27], [1.644, 3.575, 12.463], [6.038, 2.613, 9.975], [5.254, 0.582, 11.455], [8.014, 2.541, 6.766], [8.266, 6.064, 8.435], [6.855, 2.12, 14.559], [0.682, 6.831, 7.31], [0.907, 7.991, 6.232], [10.202, 9.338, 11.658], [6.461, 10.124, 10.964], [1.533, 2.036, 8.128], [8.778, 8.589, 11.695], [8.243, 2.182, 8.338], [1.665, 4.944, 10.213], [2.145, 10.183, 7.15], [6.48, 2.259, 6.359], [1.278, 9.732, 11.25], [10.131, 0.107, 7.58], [10.202, 5.732, 6.654], [4.394, 2.978, 12.185], [7.892, 6.78, 5.941], [8.597, 5.654, 6.885], [3.987, 2.076, 7.168], [8.492, 9.428, 5.703], [9.516, 5.689, 10.599], [1.829, 5.034, 11.901], [3.591, 6.628, 9.807], [8.531, 2.973, 10.81], [5.31, 1.259, 6.8], [0.48, 10.253, 5.144], [3.497, 1.976, 9.833], [3.064, 2.584, 8.366], [1.14, 10.436, 9.692], [3.408, 10.095, 15.848], [2.675, 5.5, 9.001], [3.498, 7.341, 11.342], [9.644, 5.842, 12.187], [4.228, 10.37, 20.022], [5.019, 8.854, 17.905], [1.917, 9.293, 22.071], [0.118, 1.074, 16.554], [3.798, 0.132, 17.694], [6.699, 3.608, 15.206], [8.916, 9.293, 22.07], [0.587, 0.684, 18.45], [1.471, 8.282, 19.904], [3.668, 8.966, 23.884], [6.963, 10.351, 20.286], [9.177, 3.902, 18.091], [9.025, 1.046, 19.033], [1.913, 1.32, 21.87], [10.051, 5.886, 18.472], [10.444, 4.814, 20.173], [4.108, 2.6, 20.085], [5.416, 4.041, 22.07], [2.446, 1.608, 18.208], [8.917, 4.045, 22.073], [5.336, 8.683, 19.908], [7.123, 3.076, 19.876], [3.666, 1.274, 23.824], [0.165, 6.526, 23.834], [3.668, 10.406, 22.353], [8.328, 6.416, 17.462], [7.167, 6.525, 23.829], [1.918, 4.044, 22.068], [3.355, 5.032, 20.206], [9.724, 9.438, 17.82], [0.59, 2.262, 19.799], [5.743, 1.602, 19.807], [0.169, 3.715, 23.883], [0.244, 9.984, 20.282], [5.416, 7.82, 23.46], [0.166, 10.408, 22.354], [6.571, 7.523, 17.227], [7.165, 3.715, 23.885], [10.0, 7.62, 19.707], [0.166, 8.968, 23.883], [8.914, 1.321, 21.873], [3.536, 7.711, 19.899], [3.463, 6.105, 18.562], [5.394, 6.046, 18.127], [7.437, 9.09, 16.192], [9.166, 2.939, 19.843], [8.789, 9.381, 19.576], [8.916, 7.821, 23.46], [8.918, 6.572, 21.876], [3.668, 6.524, 23.832], [5.416, 2.569, 23.459], [5.414, 1.32, 21.873], [0.166, 1.274, 23.826], [2.367, 3.217, 19.652], [7.165, 8.966, 23.884], [1.974, 9.541, 18.37], [5.414, 6.568, 21.876], [6.819, 4.859, 11.974], [8.916, 2.569, 23.459], [1.916, 7.822, 23.464], [0.368, 5.508, 16.474], [7.193, 8.089, 19.264], [0.167, 5.16, 22.361], [5.417, 9.291, 22.068], [3.667, 5.158, 22.358], [7.167, 1.273, 23.83], [9.093, 10.22, 16.045], [7.167, 5.156, 22.358], [1.915, 6.572, 21.879], [1.917, 2.569, 23.456], [7.168, 10.407, 22.356], [3.666, 3.715, 23.884], [6.701, 4.048, 17.557], [9.942, 3.164, 15.662], [10.101, 8.928, 15.026], [5.42, 9.288, 14.37], [3.138, 5.934, 12.211], [6.25, 6.895, 15.359], [8.81, 6.922, 15.12], [5.228, 5.338, 13.615], [5.379, 1.387, 17.877], [2.321, 4.369, 17.953], [1.483, 6.87, 18.458], [8.87, 7.227, 12.645], [4.665, 7.926, 12.241], [1.668, 8.33, 16.172], [0.648, 2.277, 10.857], [3.073, 1.868, 13.944]]}, "structure_after_r2SCAN": {"cell_angstrom": [10.5, 10.5, 29.0], "elements": "Si O O O O Si Si O O O Si O Si O O Si Si O Si Si O O O O O O O Si O O Si O O O O O O O Si O Si Si O O Si O Si O O O O Si O O O O Si O O O Si O O Si O O Si O O Si Si Si O O O O Hf O O Hf Hf O O O O O Hf O O O O O Hf O O O Hf O O O O O O Hf O O Hf Hf Hf O O O O O Hf O O Hf Hf Hf O O Hf O O Hf O O O O Hf Hf O O Hf O Hf O Hf Hf O Hf Hf O Sr Sr O Sr O O Sr Sr O O O O O Sr Sr Sr", "tags": "1111101001001000110101010100110100111100100110101001001000011110010110111121112112111211121211222122111121221212211111122222212121221122221222221111111111111111", "positions_angstrom": [[7.718, 3.728, 12.119], [7.352, 9.383, 12.114], [2.113, 8.38, 11.142], [5.224, 1.163, 14.255], [9.027, 4.467, 12.937], [1.683, 9.349, 5.838], [9.178, 6.815, 9.485], [3.358, 4.165, 8.434], [4.925, 0.256, 5.596], [8.468, 8.065, 10.181], [9.61, 0.079, 6.022], [5.833, 0.377, 8.062], [1.457, 4.842, 16.178], [0.012, 7.313, 8.714], [5.95, 8.423, 5.266], [5.747, 9.278, 8.332], [7.516, 2.103, 9.789], [1.5, 3.614, 15.177], [7.364, 8.308, 6.11], [4.736, 2.119, 10.91], [2.105, 6.207, 7.681], [0.599, 5.999, 12.54], [8.967, 1.576, 5.844], [7.264, 2.391, 12.889], [4.511, 8.769, 7.387], [5.781, 9.066, 9.909], [7.072, 8.589, 7.694], [4.584, 9.181, 5.793], [7.592, 0.547, 10.236], [1.631, 0.453, 12.133], [1.116, 0.447, 8.143], [2.521, 6.074, 16.122], [8.209, 4.13, 6.534], [3.106, 8.949, 5.115], [7.76, 1.318, 15.13], [1.563, 3.556, 12.338], [5.994, 2.626, 9.932], [5.215, 0.596, 11.394], [8.014, 2.541, 6.766], [8.266, 6.064, 8.435], [6.52, 2.076, 14.366], [0.682, 6.831, 7.31], [0.907, 7.991, 6.232], [10.148, 9.337, 11.65], [6.435, 10.138, 10.957], [1.533, 2.036, 8.128], [8.727, 8.582, 11.697], [8.243, 2.182, 8.338], [1.608, 4.977, 10.153], [2.145, 10.183, 7.15], [6.48, 2.259, 6.359], [1.206, 9.723, 11.224], [10.131, 0.107, 7.58], [10.202, 5.732, 6.654], [4.317, 3.012, 12.125], [7.892, 6.78, 5.941], [8.597, 5.654, 6.885], [3.987, 2.076, 7.168], [8.492, 9.428, 5.703], [9.486, 5.668, 10.577], [1.736, 5.033, 11.836], [3.583, 6.631, 9.785], [8.469, 3.01, 10.777], [5.31, 1.259, 6.8], [0.48, 10.253, 5.144], [3.474, 1.944, 9.81], [3.064, 2.584, 8.366], [1.102, 10.428, 9.677], [2.975, 10.078, 15.631], [2.675, 5.5, 9.001], [3.417, 7.35, 11.298], [9.558, 5.813, 12.168], [3.744, 10.291, 19.773], [4.553, 8.776, 17.679], [1.411, 9.212, 21.816], [-0.297, 0.933, 16.318], [3.318, 0.056, 17.507], [6.33, 3.561, 15.001], [8.41, 9.212, 21.814], [0.125, 0.588, 18.23], [0.983, 8.197, 19.682], [3.162, 8.886, 23.628], [6.462, 10.27, 20.032], [8.705, 3.801, 17.856], [8.535, 0.949, 18.765], [1.407, 1.239, 21.614], [9.594, 5.806, 18.266], [9.957, 4.72, 19.941], [3.625, 2.534, 19.841], [4.91, 3.96, 21.814], [1.966, 1.535, 17.996], [8.411, 3.964, 21.818], [4.848, 8.591, 19.687], [6.629, 3.005, 19.632], [3.16, 1.193, 23.569], [-0.341, 6.445, 23.579], [3.162, 10.325, 22.098], [7.853, 6.319, 17.304], [6.661, 6.444, 23.574], [1.412, 3.964, 21.813], [2.857, 4.942, 19.97], [9.28, 9.328, 17.598], [0.091, 2.175, 19.563], [5.25, 1.529, 19.563], [-0.337, 3.634, 23.628], [-0.245, 9.9, 20.04], [4.91, 7.74, 23.204], [-0.34, 10.327, 22.099], [6.112, 7.43, 17.062], [6.659, 3.634, 23.63], [9.515, 7.539, 19.488], [-0.34, 8.888, 23.628], [8.408, 1.24, 21.618], [3.043, 7.634, 19.664], [2.97, 6.03, 18.35], [4.908, 5.974, 17.938], [6.974, 9.01, 16.031], [8.671, 2.833, 19.606], [8.304, 9.301, 19.342], [8.41, 7.74, 23.205], [8.412, 6.491, 21.62], [3.162, 6.444, 23.576], [4.91, 2.488, 23.204], [4.908, 1.239, 21.618], [-0.34, 1.194, 23.571], [1.871, 3.132, 19.432], [6.659, 8.885, 23.629], [1.511, 9.456, 18.143], [4.908, 6.487, 21.621], [6.747, 4.923, 11.888], [8.411, 2.489, 23.204], [1.41, 7.741, 23.208], [-0.114, 5.448, 16.238], [6.71, 7.998, 19.072], [-0.339, 5.079, 22.105], [4.912, 9.21, 21.812], [3.161, 5.078, 22.103], [6.661, 1.193, 23.575], [8.648, 10.112, 15.845], [6.661, 5.076, 22.102], [1.409, 6.491, 21.623], [1.411, 2.489, 23.2], [6.662, 10.327, 22.101], [3.16, 3.635, 23.628], [6.241, 3.994, 17.352], [9.535, 3.067, 15.518], [9.613, 8.828, 14.784], [5.051, 9.244, 14.313], [3.027, 5.953, 12.156], [5.859, 6.766, 15.204], [8.345, 6.78, 14.978], [5.032, 5.216, 13.472], [4.892, 1.317, 17.633], [1.787, 4.305, 17.736], [0.994, 6.791, 18.241], [8.789, 7.194, 12.59], [4.562, 7.966, 12.183], [1.217, 8.301, 15.922], [0.532, 2.256, 10.8], [2.823, 1.844, 13.896]]}, "run_times": ["melt and quench of 2 cells with the learned potential PET-MAD, 64 runs (160 atoms): 2,060 to 5,392 s each on 4 vCPUs (AMD EPYC, Intel Xeon).", "r²SCAN relaxation, 127 runs (160 atoms): 83 to 706 s each on 16 vCPUs (AMD EPYC, Intel Xeon).", "HSE06 single point, 4 runs (160 atoms): 406 to 810 s each on 16 vCPUs (AMD EPYC, Intel Xeon)."]}